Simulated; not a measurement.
{"formula": "PdAu3", "space_group": "Pm-3m", "property": "relaxed structure and ground state", "method": {"name": "vdW-DF3-opt2", "program": "VASP 6.6.1", "in_general": "The crystal is relaxed with density functional theory in VASP, a plane-wave PAW code, using vdW-DF3-opt2, a nonlocal van der Waals functional, with spin. DFT starts from a learned potential's guess (PET-MAD or PET-OMat) where that lies near the starting structure, and from the starting structure too where the guess goes far. A few collinear magnetic orders are tried wherever a moment survives, and the relaxation keeps the starting symmetry unless such an order lowers it. All this is at 0 K, for perfectly ordered crystals, without zero-point energy, spin–orbit coupling or a Hubbard U. VASP gives the energies, forces and stresses, and our own optimiser moves the atoms and the cell, with the stress corrected for the finite cutoff.", "caveats": ["It usually exists as a random alloy. This is an ordered model of it, of the Cu₃Au type."]}, "values": {"volume_Å3_per_atom": 16.79, "density_g_per_cm3": 17.25, "formation_energy_eV_per_atom": -0.075, "band_gap_eV": 0.0, "magnetic_order": "none"}, "structure": {"cell": {"a": 4.064}, "sites": [["Pd", "1a", 0, 0, 0], ["Au", "3c", 0, 0.5, 0.5]], "relaxed_in": "vdW-DF3-opt2", "starting_structure": "a calculated one from the Materials Project", "before_relaxation": {"space_group": "Pm-3m", "cell": {"a": 4.071}, "sites": [["Pd", "1a", 0, 0, 0], ["Au", "3c", 0, 0.5, 0.5]]}}, "notes_on_the_results": {"notes": ["Relaxed PdAu₃: space group Pm-3m, 4 atoms in the primitive cell, 16.79 Å³ per atom, 17.25 g/cm³", "Neighbours: Pd has 12 Au at 2.87 Å [cuboctahedron]. Au has 4 Pd at 2.87 Å and 8 Au at 2.87 Å [cuboctahedron].", "Formation energy: −0.075 eV per atom, from fcc Pd (space group Fm-3m, ferromagnetic in vdW-DF3-opt2, unlike the real metal) and fcc Au (space group Fm-3m).", "Magnetism: no moments. No lower state came from starting with parallel spins.", "Band gap (vdW-DF3-opt2): none, so it is a metal. The density of states at the Fermi level, averaged over about 0.1 eV, is 0.34 per eV per atom."]}, "run_times": {"this_calculation": ["The learned potential PET-MAD, first guess at the structure, which DFT may not use (4 atoms): 17 s on 4 vCPUs (AMD EPYC).", "VASP, vdW-DF3-opt2 single point, 3 runs (4 atoms, light settings): from 17 s (5×5×5 k-mesh, spin-polarised) to 34 s (500 k-points, spin-polarised) on 16 vCPUs (AMD EPYC), summing to 70 s.", "The learned potential PET-OMat, finite-difference Hessian to precondition DFT's relaxation, 2 runs (4 atoms): 7 to 8 s each on 4 vCPUs (AMD EPYC).", "VASP, vdW-DF3-opt2 relaxation, 2 runs (4 atoms): 80 s (250 k-points, 4 steps) and 2.3 min (13×13×13 k-mesh, 3 steps) on 16 vCPUs.", "VASP, vdW-DF3-opt2 single point with band energies (4 atoms, 686 k-points, bands at 78 k-points): 54 s on 16 vCPUs (AMD EPYC).", "Together these used 93 vCPU-minutes."]}}